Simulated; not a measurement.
{"formula": "CaAlSiO4F", "space_group": "C2/c", "property": "band gap under pressure", "method": {"name": "r²SCAN, from cells of slightly less and more volume with the shape and atoms relaxed, at 0 K", "program": "dft", "known_error": "In our tests of r²SCAN on nine mostly stiff crystals without moments, the gap's dE/d ln V was on average 1.0 eV from the measured one and its dE/dP 7 meV per GPa, though a soft crystal's error per GPa can be many times that."}, "notes": ["The remaining notes are on the crystal's structure and ground state.", "The gap in r²SCAN is typically 20 to 30% too narrow, by our tests."], "values": {"gap_slope_with_pressure_meV_per_GPa": 55.7, "gap_slope_with_log_volume_eV": -7.49, "least_direct_gap_slope_with_log_volume_eV": -7.49, "hydrostatic_bulk_modulus_GPa": 134}, "structure": {"cell": {"a": 6.445, "b": 8.503, "c": 6.923, "beta": 114.81}, "sites": [["Ca", "4e", 0, 0.3356, 0.25], ["Al", "4a", 0, 0, 0], ["Si", "4e", 0, 0.6855, 0.25], ["O", "8f", 0.0981, 0.2054, 0.6113], ["O", "8f", 0.196, 0.4345, 0.9075], ["F", "4e", 0, 0.0676, 0.25]], "relaxed_in": "r²SCAN", "starting_structure": "a measured one from the Crystallography Open Database"}, "ground_state": {"method": "r²SCAN", "program": "dft", "energy_above_hull_meV_per_atom": 0, "band_gap_eV": 6.18, "magnetic_order": "none"}, "notes_on_the_results": {"notes": ["With 2% less and more volume (steps of 0.02 in ln V), and the shape and atoms relaxed, the pressure changes by +2.79 and −2.59 GPa, which is a bulk modulus of 134 GPa. Each 1% of volume changes a by 0.42%, b by 0.19% and c by 0.49%, and the angles too.", "The r²SCAN gap changes by +150 meV when squeezed and by −149 meV when stretched, so dE/d ln V is −7.49 eV and dE/dP is 55.7 meV per GPa.", "The gap stays direct, so the least direct gap has nearly the same slope."]}, "run_times": {"this_property": ["r²SCAN relaxation in a fixed cell, 7 runs (16 atoms, 245 k-points): from 8 s (2 steps) to 17 s (5 steps) on 16 vCPUs (AMD EPYC), summing to 87 s.", "r²SCAN single point with band energies, 3 runs (16 atoms, 63 k-points, bands at 55 k-points): 11 to 13 s each on 4 vCPUs (AMD EPYC), summing to 37 s.", "Together these used 26 vCPU-minutes."]}}